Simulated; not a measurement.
{"formula": "Ag2RuBr4F2", "space_group": "C2/m", "property": "orbital make-up of the electronic states", "method": {"name": "r²SCAN+rVV10, with Löwdin's projections of the states", "program": "our DFT code", "known_error": "In our tests on 61 crystals, our DFT code and VASP agreed within 0.05 eV on a centre and 1 point on a share nine times in ten, but another choice of orbitals often changes a share by 10 to 60% of itself, and typically moves a centre by 0.1 eV, or by 0.3 for an early metal's d and 0.7 for a metal's p."}, "notes": ["Our DFT code projects the states on free atoms' orbitals, made orthogonal by Löwdin's method, and our own script averages over energy, so counts and shares are approximate.", "A shell's centre is the mean energy of the middle 80% of its filled states, over all its element's atoms, and its marks are the means around their 10% and 90% points. Its count includes its share of the bonds, so a formally empty shell has one too.", "What a shell has below the lowest energy that is counted, as in the 2s bands of N, O and F, is left out, so its count can be short.", "Energies are from the valence-band top, and states are counted down to −12 eV. A shell may have gaps between its marks, so its centre is a mean and needn't be a level. Weight in a distant band can pull a mark far out, and the centre too.", "The shares of the highest filled and the lowest empty state are means over any states that are degenerate with them. Those within 0.3 eV can differ, since a flatter band nearby can outweigh that state.", "The rest of the states lies in shells that aren't named, such as most elements' outer s, or in no orbital, as between the atoms. Most metals' empty p shells aren't projected on, so their neighbours' counts and shares take in part of that weight.", "These states are calculated without spin–orbit coupling, which would split Br 4p.", "The remaining notes are on the crystal's structure and ground state.", "Without a U, the gap in r²SCAN+rVV10 of a compound with moments on an open d shell can be several times too narrow.", "r²SCAN+rVV10 can choose the wrong magnetic order, or give one to a crystal that really has none."], "caution": "The crystal's structure or ground state is in some doubt; see the notes after the results.", "structure": {"cell": {"a": 9.799, "b": 7.372, "c": 5.397, "beta": 92.33}, "sites": [["Ag", "4i", 0.3629, 0, 1.129], ["Ru", "2a", 0, 0, 0], ["Br", "8j", 0.1239, 0.238, 0.2468], ["F", "4i", 0.1375, 0, 0.768]], "relaxed_in": "r²SCAN+rVV10", "starting_structure": "a calculated one from the Alexandria database"}, "values": {"filled_shells": {"Ag 4d": {"electrons_per_atom": 9.9, "centre_eV": -2.39, "lower_mark_eV": -3.5, "upper_mark_eV": -1.2}, "Ru 4d": {"electrons_per_atom": 6.2, "centre_eV": -3.21, "lower_mark_eV": -6.1, "upper_mark_eV": -0.5}, "Br 4p": {"electrons_per_atom": 5.3, "centre_eV": -2.55, "lower_mark_eV": -4.7, "upper_mark_eV": -0.6}, "F 2p": {"electrons_per_atom": 5.5, "centre_eV": -4.45, "lower_mark_eV": -6.3, "upper_mark_eV": -2.0}}, "shares_within_0.3_eV_of_the_valence_band_top_percent": {"Br 4p": 53, "Ru 4d": 27, "Ag 4d": 16, "F 2p": 1, "the rest": 2}, "shares_within_0.3_eV_of_the_conduction_band_bottom_percent": {"Ru 4d": 70, "F 2p": 17, "Br 4p": 11, "Ag 4d": 1, "the rest": 2}, "shares_of_the_highest_filled_state_percent": {"Ru 4d": 50, "Br 4p": 39, "Ag 4d": 8, "F 2p": 1, "the rest": 2}, "shares_of_the_lowest_empty_state_percent": {"Ru 4d": 73, "F 2p": 18, "Br 4p": 4, "the rest": 5}}, "ground_state": {"method": "r²SCAN+rVV10", "program": "our DFT code", "energy_above_hull_meV_per_atom": 71, "magnetic_order": "antiferromagnetic"}, "notes_on_the_results": {"notes": ["The remaining notes are on the crystal's structure and ground state.", "The crystal's relaxation moved far from the starting structure.", "The ground state leaves out spin–orbit coupling, which is strong on Ru, and can change or remove the moments, and with them the order and any gap."]}, "run_times": {"this_property": ["Our DFT code, r²SCAN+rVV10 single point with density of states (18 atoms, 5×5×5 k-mesh, 9×9×9 k-mesh for the density of states, spin-polarised): 2.4 min on 16 vCPUs (Intel Xeon)."]}}